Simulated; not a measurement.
{"formula": "Sc2MgIr4In", "space_group": "P4/mmm", "property": "electron–phonon coupling and superconductivity", "method": {"name": "Harmonic phonons and their coupling to the electrons by linear response in r²SCAN, without spin–orbit coupling, and then the isotropic Eliashberg equations, with an assumed μ* of 0.13, the conventional value (arXiv:cond-mat/9604124), which we take at the phonons' root mean square energy", "program": "dft", "known_error": "In our tests on 39 superconductors it gave 0.3 to 5.5 times the measured transition temperature, and typically 1.3 times, on 20 its λ was typically 1.5 times the value inferred from experiment, and a few metals that hardly superconduct, or don't, got transitions of up to 12 K."}, "notes": ["The mesh of phonons stands for a supercell 11 Å wide. The electrons' smearing of 0.4 eV, with which the phonons were calculated, can hide a weak charge-density wave. For the sums over the Fermi surface, the phonons and their coupling were interpolated onto a much denser mesh.", "With an eighth of the points on the mesh for the Fermi surface, λ comes out within 1%. The full mesh's density of states is within 3% of the converged one. The phonons' own mesh wasn't refined. At q = (0, 0, 0.5), q = (0.5, 0, 0.5) and q = (0.5, 0.5, 0.5) in the reciprocal axes of the cell that is given, where a distortion would double the primitive cell, the phonons are merely interpolated, so an instability there could be missed.", "Spin–orbit coupling is left out, which may matter with Ir.", "A transition temperature of zero means that none was found down to 0.1 K."], "values": {"electron_phonon_coupling_lambda": 0.14, "lambda_by_the_element_that_moves": {"Sc": 0.03, "Mg": 0.01, "Ir": 0.09, "In": 0.01}, "three_lowest_branches_share_of_lambda_percent": 25, "most_strongly_coupled_share_of_the_zone_that_gives_half_of_lambda_percent": 40, "superconducting_temperature_K": 0.0, "superconducting_temperature_at_other_mu_star_K": {"0.10": 0, "0.16": 0}, "superconducting_temperature_anisotropic_K": 0.0, "sommerfeld_coefficient_with_phonon_enhancement_mJ_per_K2_per_mol_of_formula_units": 6.8, "states_of_both_spins_at_fermi_level_per_eV_per_atom": 0.32, "plasma_energy_eV": 5.3, "root_mean_square_fermi_speed_1e6_m_per_s": 0.74, "coupling_weighted_logarithmic_mean_phonon_energy_meV": 16, "coupling_weighted_root_mean_square_phonon_energy_meV": 21, "lambda_times_mean_square_phonon_energy_meV2": 59, "phonon_energy_below_which_half_of_lambda_lies_meV": 14, "highest_phonon_energy_meV": 43}, "structure": {"cell": {"a": 4.501, "c": 6.36}, "sites": [["Sc", "1a", 0, 0, 0], ["Sc", "1d", 0.5, 0.5, 0.5], ["Mg", "1b", 0, 0, 0.5], ["Ir", "4i", 0, 0.5, 0.2551], ["In", "1c", 0.5, 0.5, 0]], "relaxed_in": "r²SCAN", "starting_structure": "a calculated one from the Open Quantum Materials Database"}, "ground_state": {"method": "r²SCAN", "program": "dft", "energy_above_hull_meV_per_atom": 1, "magnetic_order": "none"}, "run_times": {"this_property": ["r²SCAN single point, 2 runs (8 atoms): 8 s (64 k-points) and 17 s (640 k-points) on 4 vCPUs (Intel Xeon).", "r²SCAN relaxation (8 atoms, 294 k-points, 2 steps): 16 s on 4 vCPUs (Intel Xeon).", "r²SCAN DFPT electron–phonon coupling with its ground state, Boltzmann resistivity and Eliashberg equations (8 atoms, 216 k-points, 8-point q-mesh, 4,096-point fine k- and q-mesh): 25 min on 60 vCPUs (Intel Xeon).", "Together these used 25 vCPU-hours."]}}